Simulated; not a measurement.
{"formula": "TiNbVAl", "space_group": "F-43m", "property": "relaxed structure and formation energy", "method": {"name": "r²SCAN", "program": "dft", "known_error": "On magnetic metals in our tests, it missed measured formation enthalpies by 0.08 eV per atom and volumes by 2% on average. Its competing phases and elements may have used any of our builds. Put on one zero, their energies agreed within 0.13 meV per atom in nine of ten, but about one magnetic run in fifty ended in another state."}, "notes": ["A learned potential took the relaxation's first steps, and DFT finished it. No distortion of lower symmetry was looked for, except any that an order of spins or orbitals brings, so the crystal may be unstable against one.", "The hull is built from a list of measured and predicted phases of these elements, in the same method. Most of those were relaxed by a learned potential and then loosely by DFT, which in a few left the potential's cell as it was.", "In our tests the cohesive energies of 22 transition metals missed by 0.4 eV per atom on average, and a compound carries its elements' errors in proportion.", "The states at the Fermi level are averaged over about 0.1 eV.", "The formation energy is relative to ω-Ti (lower in r²SCAN than its usual form), bcc Nb, bcc V and fcc Al.", "Our list of phases has no other structure of this formula, so none was compared.", "r²SCAN can give a metal moments that are too large, or that the real one lacks, and can choose the wrong order."], "structure": {"cell": {"a": 6.383}, "sites": [["Ti", "4a", 0, 0, 0], ["Nb", "4c", 0.25, 0.25, 0.25], ["V", "4b", 0.5, 0.5, 0.5], ["Al", "4d", 0.75, 0.75, 0.75]], "relaxed_in": "r²SCAN", "before_relaxation": {"source": "a calculated one from the Alexandria database", "space_group": "F-43m", "cell": {"a": 6.362}, "sites": [["Ti", "4a", 0, 0, 0], ["Nb", "4c", 0.25, 0.25, 0.25], ["V", "4b", 0.5, 0.5, 0.5], ["Al", "4d", 0.75, 0.75, 0.75]]}}, "values": {"formation_energy_eV_per_atom": -0.283, "energy_above_hull_meV_per_atom": 34, "cohesive_energy_eV_per_atom": 5.13, "band_gap_eV": 0.0, "states_at_fermi_level_per_eV_per_atom": 0.33, "unenhanced_sommerfeld_coefficient_mJ_per_K2_per_mol_of_atoms": 0.77, "density_g_per_cm3": 5.59, "volume_Å3_per_atom": 16.25, "magnetic_order": "ferrimagnetic", "kind_of_order_is_decided_in_this_method": true, "net_moment_μB_per_formula_unit": 1.0, "dimensions_of_bonding": 3, "is_polar": false, "nearest_neighbours_Å": {"Nb–V": 2.76, "Ti–Al": 2.76, "Ti–Nb": 2.76}, "neighbours": {"Ti": "4 Nb at 2.76 Å, 4 Al at 2.76 Å and 6 V at 3.19 Å", "Nb": "4 Ti at 2.76 Å, 4 V at 2.76 Å and 6 Al at 3.19 Å", "V": "4 Nb at 2.76 Å, 4 Al at 2.76 Å and 6 Ti at 3.19 Å", "Al": "4 Ti at 2.76 Å, 4 V at 2.76 Å and 6 Nb at 3.19 Å"}, "lowest_mixture_of_other_formulas": [{"formula": "Ti2NbAl", "space_group": "Cmcm", "share_of_atoms": 0.5, "formation_energy_eV_per_atom": -0.3, "structure_is_from": "the Materials Project"}, {"formula": "NbV2Al", "space_group": "Fm-3m", "share_of_atoms": 0.5, "formation_energy_eV_per_atom": -0.335, "structure_is_by_analogy": true}], "energy_above_that_mixture_meV_per_atom": 34}, "measured": ["Measured on NbVAlTi (bcc, Im-3m): density 5.59 g/cm³.", "Measured on AlNbTiV (bcc, Im-3m): density 5.5 g/cm³."], "run_times": {"relaxation_and_ground_state": ["The learned potential PET-OMat, first guess at the structure, which DFT may not use (4 atoms): 9 s on 4 vCPUs (AMD EPYC).", "r²SCAN single point (4 atoms, 5×5×5 k-mesh, spin-polarised): 7 s on 4 vCPUs (AMD EPYC).", "r²SCAN relaxation (4 atoms, 9×9×9 k-mesh, spin-polarised, 5 steps): 13 s on 4 vCPUs (AMD EPYC).", "r²SCAN relaxation (4 atoms, 15×15×15 k-mesh, spin-polarised, 4 steps): 11 s on 16 vCPUs (AMD EPYC).", "r²SCAN single point, 9 runs (light settings): from 5 s (4 atoms, 9×9×9 k-mesh) to 33 s (8 atoms, 432 k-points, spin-polarised) on 4 vCPUs (AMD EPYC), summing to 2.3 min.", "r²SCAN single point with band energies, 2 runs (4 atoms, 15×15×15 k-mesh, spin-polarised): 17 s (bands at 9 k-points) and 24 s (bands at 132 k-points) on 4 vCPUs (AMD EPYC).", "Together these used 17 vCPU-minutes."]}}